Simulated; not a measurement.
{"formula": "BeO", "space_group": "P6_3mc", "property": "an insulator's gap by self-consistent GW, with excitons in the screening", "method": {"name": "QSGW with the vertex, starting from the crystal as relaxed in r²SCAN", "program": "VASP 6.6.1; our DFT code", "as_run": ["QSGW with the vertex, by VASP on top of our DFT code's G₀W₀, on the structure that r²SCAN relaxed in our DFT code, without spin–orbit coupling or phonons. Starting from HSE06, the levels and orbitals are iterated in both G and the screening, first plainly and then with the attraction between electrons and holes in the screening."], "by_quantity": ["band gap, least direct gap: QSGW with the vertex"], "in_general": "Quasiparticle self-consistent GW, with a vertex that adds the attraction between electrons and holes to its screening, and so removes most of plain QSGW's excess. A like method missed measured gaps by 0.3 eV on average over 101 crystals (Großmann and colleagues, 2025). Spin–orbit coupling and phonons, which both narrow gaps, are left out. Our DFT code calculates the first step and VASP the further cycles. Our own scripts extrapolate the first step in plane waves and k-points, add the cycles' change, corrected for their coarse mesh, and interpolate onto denser bands.", "caveats": ["The vertex's step is from 48 k-points, with 8 filled bands and 26 empty ones. The numerical error is about ±0.25 eV, its largest part from the vertex's bands and cycles."]}, "notes": ["QSGW with the vertex, by VASP on top of our DFT code's G₀W₀, on the structure that r²SCAN relaxed in our DFT code, without spin–orbit coupling or phonons. Starting from HSE06, the levels and orbitals are iterated in both G and the screening, first plainly and then with the attraction between electrons and holes in the screening.", "The attraction between electrons and holes makes the electrons screen more strongly, and that is what narrows the gap."], "values": {"band_gap_by_QSGW_with_the_vertex_in_eV": 11.61, "least_direct_gap_by_QSGW_with_the_vertex_in_eV": 11.61}, "structure": {"cell": {"a": 2.69, "c": 4.37}, "sites": [["Be", "2b", "1/3", "2/3", 0], ["O", "2b", "1/3", "2/3", 0.3777]], "relaxed_in": "r²SCAN", "starting_structure": "a measured one from the Crystallography Open Database"}, "notes_on_the_results": {"notes": ["Band gap by QSGW with the vertex: 11.61 eV, direct, at Γ.", "Between the two edge states HSE06 gives a gap of 9.58 eV, one step of GW from it gives 11.55, QSGW gives 12.60 and QSGW with the vertex gives 11.61."], "on_the_method": {"uncertainty_of_the_calculation": {"band gap": "0.25 eV"}}}, "run_times": {"this_calculation": ["Our DFT code, G₀W₀@HSE06 quasiparticle energies with their ground state, 2 runs (4 atoms, 70 bands, 100 eV screening cutoff): 28 s (108 k-points) and 45 s (245 k-points) on 4 vCPUs (Intel Xeon).", "Our DFT code, G₀W₀@r²SCAN quasiparticle energies with their ground state, 4 runs (4 atoms, 18 k-points): from 2 s (70 bands, 100 eV screening cutoff) to 3.9 min (924 bands, 600 eV screening cutoff) on 4 vCPUs (Intel Xeon), summing to 5.0 min.", "Our DFT code, r²SCAN single point with band energies, 2 runs (4 atoms, 486 k-points): 1 s (bands at 37 k-points) and 3 s (bands at 10 k-points) on 4 vCPUs (Intel Xeon)."]}}